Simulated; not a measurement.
{"formula": "PuRuSb", "space_group": "P-62m", "property": "electric field gradients and quadrupole couplings", "method": {"name": "r²SCAN", "program": "dft", "known_error": "In our tests on 74 crystals, none a known magnet or with a U, 83 quadrupole couplings lay typically 10% from the measured ones, but small ones can be far off, and in four salts with nearly degenerate d orbitals Fe's Mössbauer splittings were mostly 1.6 to 3 times too large."}, "notes": ["The gradients are for atoms at rest. Vzz is the tensor's principal value of largest size. A coupling is the size of eQVzz/h, for the isotope's tabulated quadrupole moment Q (Stone, IAEA, INDC(NDS)-0833, 2021). A site's number counts its element's sites in the structure's order.", "Spin–orbit coupling is left out, which can move the gradients at and beside Pu and Sb. In our tests it moved some heavy elements' by next to nothing, and Bi's in Bi₂Se₃ by over half.", "The remaining notes are on the crystal's structure and ground state.", "A partly filled 5f shell has several states in r²SCAN, and a calculation can end in one that is up to 0.1 eV per atom above the lowest, with another gap and another ranking of the magnetic orders. In our tests, r²SCAN's volumes for metals with moments on plutonium ran from 6% too small to 10% too large.", "The ground state's moments on plutonium are the spins alone, without the orbital moments that spin–orbit coupling brings. The real moments on plutonium, and their order, may be quite different, and in many such metals they vanish.", "DFT can miss strong correlation in the 5f bands of plutonium, so the real states at the Fermi level may be quite different.", "The magnetic orders were compared without spin–orbit coupling, which is strong on Ru, and can change which is lowest.", "r²SCAN can give a metal moments that are too large, or that the real one lacks, and can choose the wrong order."], "caution": "Some of these results are doubtful; see the notes after them.", "structure": {"cell": {"a": 7.454, "c": 3.963}, "sites": [["Pu", "3f", 0.4071, 0, 0], ["Ru", "1a", 0, 0, 0], ["Ru", "2d", "1/3", "2/3", 0.5], ["Sb", "3g", 0.7411, 0, 0.5]], "relaxed_in": "r²SCAN", "starting_structure": "a guess, made by putting other elements into another crystal's structure, and relaxing or resizing it with learned potentials"}, "values": {"sites": {"Pu": {"Vzz_1e21_V_per_m2": null}, "Ru1": {"Vzz_1e21_V_per_m2": 6.49, "asymmetry": 0.1, "isotope": "101Ru", "quadrupole_coupling_size_MHz": 72.2, "highest_NQR_line_MHz": 21.6}, "Ru2": {"Vzz_1e21_V_per_m2": 16.0, "asymmetry": 0.04, "isotope": "101Ru", "quadrupole_coupling_size_MHz": 178, "highest_NQR_line_MHz": 53.4}, "Sb": {"Vzz_1e21_V_per_m2": 8.0, "asymmetry": 0.18, "Vzz_axis": "at right angles to c", "isotope": "121Sb", "quadrupole_coupling_size_MHz": 105, "highest_NQR_line_MHz": 31.3}}}, "ground_state": {"method": "r²SCAN", "program": "dft", "energy_above_hull_meV_per_atom": 86, "magnetic_order": "ferrimagnetic"}, "notes_on_the_results": {"notes": ["In 10²¹ V/m², Vzz comes out as −14.2 (asymmetry 0.27) at Pu. That isn't given as a value, since the f shell may be partly filled, and this calculation can't be relied on for which of its orbitals are filled.", "By Löwdin's projections, Sb's p orbital along the axis of Vzz holds 1.03 electrons, and the two across it 1.11 each on average. These counts move charge from anions to cations, so they compare only between sites with like neighbours, and to about 0.03 electron. In our tests an imbalance of under 0.2 electron followed the gradient poorly.", "At Ru1 and Ru2, a coarser mesh of k-points may change the gradient by up to a quarter, or by 0.04 × 10²¹ V/m² where it is small.", "The gradients are those of the magnetic state, whose order, uneven filling of the orbitals or slight distortion can give a site a gradient or an asymmetry that the structure's symmetry forbids. Where it makes a site's atoms differ, the largest is given. Vzz runs from +7.68 to +8.00 at Sb and from −14.2 to +2.7 at Pu. An NQR line leaves out the hyperfine field of that order, which would split it.", "The remaining notes are on the crystal's structure and ground state.", "A distortion to a lower symmetry strains the crystal by up to 0.5% and shifts atoms by up to 0.02 Å, which is averaged out in the structure that is given.", "Spin–orbit coupling takes the ground state's density of states at the Fermi level from 0.83 to 1.06 per eV per atom. So large a change may come from a sharp peak, and is then unreliable."]}, "run_times": {"this_property": ["r²SCAN single point with electric field gradients, 2 runs (18 atoms, spin-polarised): 11 min (245 k-points) and 12 min (576 k-points) on 16 vCPUs (Intel Xeon).", "r²SCAN single point (18 atoms, 384 k-points, spin-polarised): 13 min on 16 vCPUs (Intel Xeon).", "Together these used 9.5 vCPU-hours."]}}